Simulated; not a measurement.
{"formula": "Pd5CuZn4", "space_group": "P4/mmm", "property": "Bader charges", "method": {"name": "r²SCAN, with Bader's analysis of the density", "program": "our DFT code", "known_error": "In our tests on over 100 crystals, our DFT code's and VASP's mean charges of an element differed by 0.01 e in the median, and by about 0.3 e at most, in perchlorates, where our DFT code's match a calculation with all the electrons."}, "notes": ["Sites are numbered by element in the order of the structure's list, and are given only where an element's atoms differ by 0.05 e or more.", "A Bader charge is not an oxidation state: in a salt it's usually smaller, and in an alloy it also counts how the atoms share the space.", "Our own script averages the atoms' charges, and gives any maximum of the density on a bond between two like atoms of a non-metal or metalloid to those atoms.", "Electrons between the atoms, as in an electride, count as an atom's unless the density has a maximum there."], "values": {"mean_charges_e": {"Pd": -0.43, "Cu": 0.21, "Zn": 0.49}, "charges_of_unlike_sites_e": {"Pd1": -0.48, "Pd2": -0.47, "Pd3": -0.37}, "mean_basin_volumes_Å3": {"Pd": 16.4, "Cu": 11.2, "Zn": 11.0}}, "structure": {"cell": {"a": 3.064, "c": 14.655}, "sites": [["Pd", "1a", 0, 0, 0], ["Pd", "2g", 0, 0, 0.2011], ["Pd", "2g", 0, 0, 0.4011], ["Cu", "1d", 0.5, 0.5, 0.5], ["Zn", "2h", 0.5, 0.5, 0.1009], ["Zn", "2h", 0.5, 0.5, 0.3045]], "relaxed_in": "r²SCAN", "starting_structure": "a calculated one from the Alexandria database"}, "ground_state": {"method": "r²SCAN", "program": "our DFT code", "energy_above_hull_meV_per_atom": 12, "magnetic_order": "none"}, "run_times": {"this_property": ["Our DFT code, r²SCAN single point with Bader charges (10 atoms, 676 k-points): 32 s on 4 vCPUs (AMD EPYC)."]}}